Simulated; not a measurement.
{"formula": "CdZnSeS", "space_group": "R3m", "property": "dielectric response", "method": {"name": "r²SCAN perturbation theory, at 0 K", "program": "dft", "known_error": "In our tests against measurements, in r²SCAN, electronic permittivities of main-group and closed-shell compounds were typically 4% too high (65 crystals), and static ones under 20 were 4% off (85, mostly measured at room temperature)."}, "notes": ["In our tests on crystals that have gaps under 1.5 eV and no Pb or Bi, the electronic permittivity was up to 40% off.", "The indices and the reflectance, at normal incidence, hold well below the gap and above the vibrations, and the polarisability is by Clausius and Mossotti's relation. A single permittivity is a mean over directions, and the single index and the reflectance follow from the mean electronic permittivity. The principal indices are listed lowest first, and the birefringence is their spread.", "Tensors have x along a and y in the plane of a and b, and a Born tensor is that of the atom at its site's listed position, with a row for each direction of the field.", "The listed frequencies are harmonic, at Γ and transverse, with each degenerate set given once. Stability away from Γ wasn't calculated.", "The static permittivity is for a cell that keeps its shape, so it leaves out any part from a piezoelectric strain.", "The remaining notes are on the crystal's structure and ground state.", "The gap in r²SCAN is typically 20 to 30% too narrow, by our tests."], "caution": "Some of these results are doubtful; see the notes after them.", "structure": {"cell": {"a": 4.045, "c": 20.293}, "sites": [["Cd", "3a", 0, 0, 0], ["Zn", "3a", 0, 0, 0.4908], ["Se", "3a", 0, 0, 0.6111], ["S", "3a", 0, 0, 0.1246]], "relaxed_in": "r²SCAN", "starting_structure": "a calculated one from the Alexandria database"}, "values": {"static_permittivity": 9.95, "electronic_permittivity": 6.12, "ionic_permittivity": 3.83, "refractive_index": 2.47, "principal_refractive_indices": [2.465, 2.465, 2.492], "birefringence": 0.027, "reflectance_below_the_gap": 0.18, "electronic_polarisability_Å3_per_formula_unit": 14.4, "static_permittivity_tensor": [[10.2, 0, 0], [0, 10.2, 0], [0, 0, 9.42]], "electronic_permittivity_tensor": [[6.08, 0, 0], [0, 6.08, 0], [0, 0, 6.21]], "born_charges_e": [{"site": "Cd", "mean": 2.14, "tensor": [[2.09, 0, 0], [0, 2.09, 0], [0, 0, 2.22]]}, {"site": "Zn", "mean": 2.15, "tensor": [[2.15, 0, 0], [0, 2.15, 0], [0, 0, 2.16]]}, {"site": "Se", "mean": -2.03, "tensor": [[-1.94, 0, 0], [0, -1.94, 0], [0, 0, -2.23]]}, {"site": "S", "mean": -2.26, "tensor": [[-2.31, 0, 0], [0, -2.31, 0], [0, 0, -2.16]]}], "infrared_active_frequencies_cm-1": [47, 162, 183, 210, 218, 277], "permittivity_that_each_adds": [0.02, 0.03, 1.42, 0.78, 1.33, 0.27], "other_optical_frequencies_cm-1": [], "highest_polar_longitudinal_frequency_cm-1": 303}, "ground_state": {"method": "r²SCAN", "program": "dft", "energy_above_hull_meV_per_atom": 86, "magnetic_order": "none"}, "notes_on_the_results": {"notes": ["The k-mesh may be coarse for the vibrations. It wasn't refined further, since a small error in their forces would change the static permittivity by under 4%.", "The least direct gap is only 1.11 eV in r²SCAN, whose gaps are usually too narrow, so the electronic permittivity and the figures that follow from it may be too large. In our tests r²SCAN's ε∞ was 7% above measurement in GaAs, but 29% in Cu₂O, whose band edge has d states.", "Of the 3.83 that the ions add to the mean permittivity, 1.42 comes from the vibration at 183 cm⁻¹ (kinetic energy 60% Se and 37% Cd), 1.33 from that at 218 cm⁻¹ (70% S and 26% Zn) and 0.78 from that at 210 cm⁻¹ (51% Se and 44% Zn). The polar vibrations' mean frequency, weighted by what each adds and taken over inverse squares, is 204 cm⁻¹. That leaves out those under 183 cm⁻¹, which together add only 0.04.", "The lowest optical vibration's kinetic energy is 49% Zn, 24% Cd and 17% S, and the highest one's 86% S."]}, "run_times": {"this_property": ["r²SCAN DFPT Γ-point phonons, permittivity and Born charges with their ground state (4 atoms, 256 k-points, 864-point k-mesh for the density and further k-points of its own for the field's response): 25 s on 16 vCPUs (AMD EPYC)."]}}